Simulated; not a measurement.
{"formula": "Sc2RuGe2", "space_group": "C2/m", "property": "electric field gradients and quadrupole couplings", "method": {"name": "r²SCAN", "program": "dft", "known_error": "In our tests on 74 crystals, 83 quadrupole couplings of various elements lay typically 10% from the measured ones, and within 25% four times in five, though small ones can be far off."}, "notes": ["The gradients are for atoms at rest. Vzz is the tensor's principal value of largest size. A coupling is the size of eQVzz/h, for the isotope's tabulated quadrupole moment Q (Stone, IAEA, INDC(NDS)-0833, 2021). A site's number counts its element's sites in the structure's order."], "caution": "Some of these results are doubtful; see the notes after them.", "structure": {"cell": {"a": 10.231, "b": 4.137, "c": 9.623, "beta": 117.69}, "sites": [["Sc", "4i", 0.0002, 0, 0.3277], ["Sc", "4i", 0.18, 0, 0.1109], ["Ru", "4i", 0.2719, 0, 0.6321], ["Ge", "4i", 0.3595, 0, 0.4317], ["Ge", "4i", 0.4792, 0, 0.122]], "relaxed_in": "r²SCAN", "starting_structure": "a calculated one, made by putting other elements into a structure from the Materials Project or the Crystallography Open Database and relaxing it with the learned potential PET-OMat"}, "values": {"sites": {"Sc1": {"Vzz_1e21_V_per_m2": -2.0, "asymmetry": 0.06, "Vzz_axis": "at 82° to its shortest bond (to Ge)", "isotope": "45Sc", "quadrupole_coupling_size_MHz": 10.6, "highest_NQR_line_MHz": 2.28}, "Sc2": {"Vzz_1e21_V_per_m2": -2.28, "asymmetry": 0.48, "Vzz_axis": "towards a neighbouring Ge", "isotope": "45Sc", "quadrupole_coupling_size_MHz": 12.1, "highest_NQR_line_MHz": 2.54}, "Ru": {"Vzz_1e21_V_per_m2": 5.04, "asymmetry": 0.67, "isotope": "101Ru", "quadrupole_coupling_size_MHz": 56.1, "highest_NQR_line_MHz": 15.7}, "Ge1": {"Vzz_1e21_V_per_m2": -8.1, "asymmetry": 0.55, "isotope": "73Ge", "quadrupole_coupling_size_MHz": 38.4, "highest_NQR_line_MHz": 6.24}, "Ge2": {"Vzz_1e21_V_per_m2": 8.58, "asymmetry": 0.08, "isotope": "73Ge", "quadrupole_coupling_size_MHz": 40.6, "highest_NQR_line_MHz": 6.77}}}, "ground_state": {"method": "r²SCAN", "program": "dft", "energy_above_hull_meV_per_atom": 40, "magnetic_order": "none"}, "notes_on_the_results": {"notes": ["At Ru, Ge1 and Ge2, a coarser mesh of k-points may change the gradient by up to a quarter, or by 0.04 × 10²¹ V/m² where it is small.", "The remaining notes are on the crystal's structure and ground state.", "Another structure of this formula, one from Alexandria in space group P4/mbm, lies 20 meV per atom below the crystal."]}, "run_times": {"this_property": ["r²SCAN single point with electric field gradients, 2 runs (10 atoms): 24 s (2,240 k-points) and 26 s (1,080 k-points) on 16 vCPUs."]}}